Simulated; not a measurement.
{"formula": "ZrCuGe2", "space_group": "P4/nmm", "property": "electron–phonon coupling and superconductivity", "method": {"name": "Harmonic phonons and their coupling to the electrons by linear response in r²SCAN, without spin–orbit coupling, and then the isotropic Eliashberg equations, with an assumed μ* of 0.13, the conventional value (arXiv:cond-mat/9604124), which we take at the phonons' root mean square energy", "program": "dft", "known_error": "In our tests on 39 superconductors it gave 0.3 to 5.5 times the measured transition temperature, and typically 1.3 times, on 20 its λ was typically 1.5 times the value inferred from experiment, and a few metals that hardly superconduct, or don't, got transitions of up to 12 K."}, "notes": ["The mesh of phonons stands for a supercell 11 Å wide. The electrons' smearing of 0.4 eV, with which the phonons were calculated, can hide a weak charge-density wave. For the sums over the Fermi surface, the phonons and their coupling were interpolated onto a much denser mesh.", "With an eighth of the points on the mesh for the Fermi surface, λ comes out within 1%, and the transition within 0.1 K. The full mesh's density of states is within 3% of the converged one. The phonons' own mesh wasn't refined. At q = (0.5, 0, 0), q = (0.5, 0, 0.5), q = (0.5, 0.5, 0) and q = (0.5, 0.5, 0.5) in the reciprocal axes of the cell that is given, where a distortion would double the primitive cell, the phonons are merely interpolated, so an instability there could be missed.", "Our own script gets the gap at 0 K, which is Δ and not 2Δ, from the isotropic transition by Mitrović's fit, the coherence length from that gap, and the penetration depth from λ and the plasma energy, as means over directions for a crystal without defects."], "caution": "Some of these results are doubtful; see the notes after them.", "structure": {"origin_choice": 2, "cell": {"a": 3.788, "c": 9.2}, "sites": [["Zr", "2c", 0.25, 0.25, 0.2624], ["Cu", "2a", 0.75, 0.25, 0], ["Ge", "2b", 0.75, 0.25, 0.5], ["Ge", "2c", 0.25, 0.25, 0.8293]], "relaxed_in": "r²SCAN", "starting_structure": "a calculated one from the Materials Project"}, "values": {"electron_phonon_coupling_lambda": 0.44, "lambda_by_the_element_that_moves": {"Zr": 0.12, "Cu": 0.09, "Ge": 0.22}, "three_lowest_branches_share_of_lambda_percent": 14, "most_strongly_coupled_share_of_the_zone_that_gives_half_of_lambda_percent": 42, "superconducting_temperature_K": 0.69, "superconducting_temperature_at_other_mu_star_K": {"0.10": 1.4, "0.16": 0.27}, "superconducting_temperature_anisotropic_K": 0.8, "superconducting_temperature_by_mcmillans_formula_K": 0.77, "superconducting_temperature_by_allen_and_dynes_formula_K": 0.78, "superconducting_gap_meV": 0.1, "london_penetration_depth_nm": 51, "coherence_length_nm": 810, "sommerfeld_coefficient_with_phonon_enhancement_mJ_per_K2_per_mol_of_formula_units": 5.5, "states_of_both_spins_at_fermi_level_per_eV_per_atom": 0.4, "plasma_energy_eV": 4.6, "root_mean_square_fermi_speed_1e6_m_per_s": 0.58, "coupling_weighted_logarithmic_mean_phonon_energy_meV": 19, "coupling_weighted_root_mean_square_phonon_energy_meV": 21, "lambda_times_mean_square_phonon_energy_meV2": 190, "phonon_energy_below_which_half_of_lambda_lies_meV": 20, "highest_phonon_energy_meV": 32}, "ground_state": {"method": "r²SCAN", "program": "dft", "energy_above_hull_meV_per_atom": 0, "magnetic_order": "none"}, "notes_on_the_results": {"notes": ["The anisotropic transition temperature is from equations that let the gap vary over the Fermi surface, and follow the density of states away from the Fermi level. At a quarter of that temperature, the middle 90% of the states at the Fermi level have gaps of 0.092 to 0.154 meV, a spread of 53% of their mean. With a transition under 1 K, that spread is unsure, and isn't among the values."]}, "run_times": {"this_property": ["r²SCAN single point, 2 runs (8 atoms): 6 s (72 k-points) and 10 s (648 k-points) on 4 vCPUs (AMD EPYC).", "r²SCAN relaxation (8 atoms, 294 k-points, 3 steps): 11 s on 4 vCPUs (AMD EPYC).", "r²SCAN DFPT electron–phonon coupling with its ground state, Boltzmann resistivity and Eliashberg equations (8 atoms, 486 k-points, 18-point q-mesh, 9,216-point fine k- and q-mesh): 17 min on 60 vCPUs (Intel Xeon).", "Together these used 17 vCPU-hours."]}}